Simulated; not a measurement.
{"formula": "V2CuAu", "space_group": "P4mm", "property": "magnetic ground state among collinear orders", "method": {"name": "r²SCAN", "program": "dft", "known_error": "On metals of V to Ni other than oxides and halides in our tests, it told rightly whether a magnet has a net moment or is an antiferromagnet in 82 of 96, made strong magnets' net moments 14% too large on average, and gave moments to 13 of 22 that have no magnetic order. Its competing phases and elements may have used any of our builds. Put on one zero, their energies agreed within 0.13 meV per atom in nine of ten, but about one magnetic run in fifty ended in another state."}, "notes": ["The moments are spins alone, and a site's is that within a sphere whose radius is about 0.4 of its atom's shortest bond.", "A label such as V1 counts that element's sites, in the structure's order.", "The values with spin–orbit coupling rest on a further run, with no atom moved and the spins started along c. All the others leave it out.", "The polarisation is averaged over about 0.1 eV.", "Moments that are too large can reverse the polarisation's sign, as they do in iron.", "r²SCAN can give a metal moments that are too large, or that the real one lacks, and can choose the wrong order."], "caution": "Some of these results are doubtful; see the notes after them.", "structure": {"cell": {"a": 3.144, "c": 5.805}, "sites": [["V", "1a", 0, 0, 0], ["V", "1b", 0.5, 0.5, 0.2561], ["Cu", "1a", 0, 0, 0.4786], ["Au", "1b", 0.5, 0.5, 0.7366]], "relaxed_in": "r²SCAN", "starting_structure": "a calculated one from the Alexandria database"}, "values": {"magnetic_order": "ferrimagnetic", "kind_of_order_is_decided_in_this_method": true, "net_moment_μB_per_formula_unit": 0.0, "site_moments_μB": {"V1": 1.46, "V2": -1.43}, "spin_polarisation_at_fermi_level_percent": 7, "with_spin_orbit": {"sizes_of_spin_moments_μB": {"V": 1.43}}, "without_it_on_the_same_k_points": {"sizes_of_spin_moments_μB": {"V": 1.45}}, "list_of_orders": [{"order": "the ground state's order (spins opposed in all of the V1–V2 pairs at 2.67 Å, all at 4.86 Å and none of the V1–V1 pairs at 5.80 Å)", "energy_meV_per_magnetic_atom": -42}, {"order": "spins opposed in all of the V1–V2 pairs at 2.67 Å, none at 4.86 Å and all of the V1–V1 pairs at 5.80 Å", "energy_meV_per_magnetic_atom": -5.1}, {"order": "spins opposed in none of the V1–V2 pairs at 2.67 Å, all at 4.86 Å and all of the V1–V1 pairs at 5.80 Å (0.6 to 1.2 μB on V)", "energy_meV_per_magnetic_atom": -3.8}, {"order": "parallel spins (0.2 to 1.5 μB on V)", "energy_meV_per_magnetic_atom": 0}]}, "ground_state": {"method": "r²SCAN", "program": "dft", "energy_above_hull_meV_per_atom": 77}, "notes_on_the_results": {"notes": ["By their coarse meshes of k-points, the list's energies can be several meV off.", "Spins are opposed in all of the V1–V2 pairs at 2.67 Å and in none of the V1–V1 pairs at 3.14 Å.", "This is the lowest state found from 18 collinear starts. The list's distances and energies, per V, are from rougher runs with fewer k-points, on one structure close to the final one. With the two compared states relaxed and with the full k-points, this state lies 10.3 meV per V below parallel spins. The list leaves out further states, from +29 up.", "Spin–orbit coupling takes the ground state's density of states at the Fermi level from 0.15 to 0.21 per eV per atom."]}}